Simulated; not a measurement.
{"molecule": "LuCl", "what": "The cross section and rate for the ionisation of lutetium monochloride by electrons, with its polarisability, in the gas", "formula": "ClLu", "about": "Each species is calculated as one molecule in vacuum, in its lowest form found. Molecules are chosen to fill series, and some have never been made.", "series": ["The ions of MCl, in the gas", "The ions of LuX, in the gas", "The ions of LuClₙ, in the gas"], "method": {"structure": "The lowest form found of the neutral, a singlet, from starts that the learned potential OrbMol-v2 proposed. It was relaxed in ωB97X-D3(BJ), in PySCF.", "cross_section": "The binary-encounter-Bethe (BEB) model of Kim and Rudd (Phys. Rev. A 50, 3954), a formula with no fitted constant, on the binding and kinetic energies of Hartree–Fock orbitals from PySCF 2.15.1. Those are in def2-TZVP. The level with the largest share (100%) of the orbital that ωB97X-D3(BJ)'s ion lacks is moved to ωB97M-V's vertical ionisation energy, as is any that lies above that, and the others keep Hartree–Fock's energies, which are often too deep. The rates depend strongly on those levels, so they're rougher than the peak. It's the total over all the ions that a collision gives, but leaves out excitation followed by autoionisation. Orbitals of like energies are listed together. Atoms beyond Ne have that basis uncontracted, and SBKJC core potentials, after Huo and Kim (Chem. Phys. Lett. 319, 576). Ionisation from those cores is left out. Lu has def2's core potential.", "on_G₀W₀'s_levels": "The same sum, on ωB97X-D3(BJ)'s orbitals in that basis, with their binding energies from PySCF's G₀W₀ (density-fitted, by analytic continuation), and with no level moved. Each estimates a band of the photoelectron spectrum, without spin–orbit coupling, though beyond about 20 eV a real band often breaks up into satellites. Levels that DFT puts deeper than 40 eV only keep DFT's energies, and are marked so. A level's make-up is Löwdin's, in the free atoms' orbitals.", "dipole_and_polarisability": "ωB97M-V without its VV10 term, in PySCF, with all electrons in x2c-TZVPPall and diffuse functions. The polarisability is the electronic part alone, from the dipole in small static fields."}, "checks_against_measurements": ["On 1 measured peak cross section of a transition metal's compound, BEB on Hartree–Fock's levels is off by 0.30 Å² (2.0%), but that is too few to judge. BEB on G₀W₀'s levels is off by 9.7%.", "The rates, and the cross sections away from the peak, aren't checked.", "On 23 measured first photoelectron bands of transition metals' compounds (mostly closed shells), G₀W₀ is off by a mean of 0.25 eV (2.6%) and at most 0.7 eV, which passes the limit of 5% that was set beforehand. Their deeper levels aren't checked.", "On 16 measured polarisabilities (of hydrides, halides, three metallocenes and OsO4), ωB97M-V is off by a mean of 0.31 Å³ (3.6%), which passes the limit of 6% that was set beforehand, as do its trends. It had no case like this one, so this counts as unchecked."], "vertical_ionisation_energy_eV": {"ωB97M-V": 7.28, "PBE0-D3(BJ)": 7.03, "r²SCAN-D4": 6.89, "B2GP-PLYP-D3(BJ)": 7.07, "CCSD(T)": 7.14}, "Hartree–Fock_orbitals_[binding_eV,kinetic_eV,electrons]": [[6.6, 17.6, 2, "moved to the ionisation energy"], [12.3, 23.3, 4], [13.2, 30.3, 2], [25.7, 851.3, 14], [28.4, 24.9, 2], [40.3, 99.8, 6], [76.0, 104.3, 2], [182.5, 688.7, 10], [369.9, 289.8, 6], [555.3, 230.6, 2]], "BEB_cross_section_Å²": {"8 eV": 0.288, "10 eV": 1.09, "12 eV": 1.76, "15 eV": 3.14, "20 eV": 5.01, "30 eV": 6.93, "50 eV": 8.12, "70 eV": 8.16, "100 eV": 7.7, "200 eV": 6.04, "500 eV": 3.75, "1000 eV": 2.43}, "its_peak": {"eV": 60, "Å²": 8.21}, "BEB_rate_coefficient_for_Maxwellian_electrons_m³_per_s": {"kT = 2 eV": {"value": 1.1e-15, "with_the_methods'_highest_and_lowest_ionisation_energies": [1.1e-15, 1.5e-15]}, "kT = 3 eV": {"value": 5.3e-15, "with_the_methods'_highest_and_lowest_ionisation_energies": [5.3e-15, 6.4e-15]}, "kT = 5 eV": {"value": 2.2e-14, "with_the_methods'_highest_and_lowest_ionisation_energies": [2.2e-14, 2.5e-14]}, "kT = 10 eV": {"value": 8.1e-14, "with_the_methods'_highest_and_lowest_ionisation_energies": [8.1e-14, 8.7e-14]}}, "on_G₀W₀'s_levels": {"G₀W₀_levels_[binding_eV,kinetic_eV,electrons,make-up]": [[7.1, 21.8, 2, "83% Lu 6s"], [11.6, 25.3, 4, "91% Cl 3p"], [12.5, 34.4, 2, "87% Cl 3p"], [17.7, 852.8, 14, "100% Lu 4f"], [23.9, 18.6, 2, "89% Cl 3s"], [37.6, 102.2, 6, "99% Lu 5p"], [68.6, 107.9, 2, "100% Lu 5s", "DFT's"], [158.3, 696.6, 10, "100% Lu 4d", "DFT's"], [335.1, 287.2, 6, "100% Lu 4p", "DFT's"], [514.9, 231.0, 2, "100% Lu 4s", "DFT's"]], "BEB_cross_section_Å²": {"8 eV": 0.358, "10 eV": 1.12, "12 eV": 1.83, "15 eV": 3.35, "20 eV": 5.29, "30 eV": 7.46, "50 eV": 8.86, "70 eV": 8.96, "100 eV": 8.52, "200 eV": 6.8, "500 eV": 4.33, "1000 eV": 2.86}, "its_peak": {"eV": 62, "Å²": 8.99}, "BEB_rate_coefficient_for_Maxwellian_electrons_m³_per_s": {"kT = 2 eV": 1.2e-15, "kT = 3 eV": 5.7e-15, "kT = 5 eV": 2.4e-14, "kT = 10 eV": 8.6e-14}, "agreement": "Its first level, at 7.07 eV, is 3% below ωB97M-V's vertical ionisation energy. Its peak is 10% above that on Hartree–Fock's levels, and its rate at kT = 3 eV is 6% above theirs."}, "in_ωB97M-V": {"dipole_moment_D": 2.73, "mean_polarisability_Å³": 15.6}, "atoms_in_ωB97X-D3(BJ)_Å": "Lu 0.000 0.000 0.000; Cl 0.324 0.819 2.200", "run_times": ["ωB97X-D3(BJ) relaxations of a neutral species, with its vibrations, and its single points in four functionals and with spin–orbit coupling, and its ions at that structure, its Hartree–Fock orbitals and its dipole in small fields, in PySCF (2 atoms): 353 s on 4 vCPUs (AMD EPYC).", "ωB97X-D3(BJ) single points of a neutral and its cation, with the neutral's Hartree–Fock orbitals and G0W0 levels, in PySCF (2 atoms): 54 s on 4 vCPUs (AMD EPYC)."]}